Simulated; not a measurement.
{"formula": "Ba4MnSn3O12", "space_group": "Im-3m", "property": "orbital make-up of the electronic states", "method": {"name": "r²SCAN+U (U = 1.7 eV on Mn), with Löwdin's projections of the states", "program": "our DFT code", "known_error": "In our tests on eleven compounds of Cr to Ni, VASP's U, which acts on other orbitals than our DFT code's, gave the d states 1 to 9 points more of the valence edge, in one made the lowest empty state another band's, and moved the d states' centre up by up to 0.4 eV and the anion's p down by up to 0.6 in the five where those were compared, while another choice of orbitals often changes a share by 10 to 60% of itself."}, "notes": ["Our DFT code projects the states on free atoms' orbitals, made orthogonal by Löwdin's method, and our own script averages over energy, so counts and shares are approximate.", "A shell's centre is the mean energy of the middle 80% of its filled states, over all its element's atoms, and its marks are the means around their 10% and 90% points. Its count includes its share of the bonds, so a formally empty shell has one too.", "What a shell has below the lowest energy that is counted, as in the 2s bands of N, O and F, is left out, so its count can be short.", "Energies are from the valence-band top, and states are counted down to −12 eV, or −17 for Ba 5p and Sn 5s. A shell may have gaps between its marks, so its centre is a mean and needn't be a level. Weight in a distant band can pull a mark far out, and the centre too.", "The U lowers the filled states of the shell that it acts on and raises the empty ones, so these figures depend on its size.", "The shares of the highest filled and the lowest empty state are means over any states that are degenerate with them. Those within 0.3 eV can differ, since a flatter band nearby can outweigh that state.", "The rest of the states lies in shells that aren't named, such as most elements' outer s, or in no orbital, as between the atoms. Most metals' empty p shells aren't projected on, so their neighbours' counts and shares take in part of that weight.", "The empty d shell of Ba is projected on for the shares, and not for the counts.", "The d shell of Ba is wide enough to take in part of the neighbours' states, so its weight in the filled states can be too high.", "These states are calculated without spin–orbit coupling, which would split Ba 5p and Sn 5p.", "The remaining notes are on the crystal's structure and ground state.", "In our tests on oxides, the gap in r²SCAN with a U missed measured ones by 0.5 eV on average, and was about as often too wide as too narrow.", "r²SCAN+U can choose the wrong magnetic order, or give one to a crystal that really has none."], "caution": "The crystal's structure or ground state is in some doubt; see the notes after the results.", "structure": {"cell": {"a": 8.154}, "sites": [["Ba", "8c", 0.25, 0.25, 0.25], ["Mn", "2a", 0, 0, 0], ["Sn", "6b", 0, 0.5, 0.5], ["O", "12d", 0.25, 0, 0.5], ["O", "12e", 0.2413, 0, 0]], "relaxed_in": "r²SCAN+U (U = 1.7 eV on Mn)", "starting_structure": "a calculated one from the Alexandria database"}, "values": {"filled_shells": {"Ba 5p": {"electrons_per_atom": 5.9, "centre_eV": -10.25, "lower_mark_eV": -10.6, "upper_mark_eV": -8.8}, "Mn 3d": {"electrons_per_atom": 4.8, "centre_eV": -3.76, "lower_mark_eV": -4.7, "upper_mark_eV": -1.1}, "Sn 5s": {"electrons_per_atom": 0.6, "centre_eV": -7.01, "lower_mark_eV": -8.1, "upper_mark_eV": -4.6}, "Sn 5p": {"electrons_per_atom": 0.9, "centre_eV": -4.29, "lower_mark_eV": -7.5, "upper_mark_eV": -1.9}, "O 2p": {"electrons_per_atom": 5.2, "centre_eV": -1.95, "lower_mark_eV": -5.2, "upper_mark_eV": -0.4}}, "shares_within_0.3_eV_of_the_valence_band_top_percent": {"O 2p": 96, "Ba 5d": 2, "the rest": 2}, "shares_within_0.3_eV_of_the_conduction_band_bottom_percent": {"Mn 3d": 46, "O 2p": 35, "Sn 5s": 6, "Sn 5p": 4, "the rest": 9}, "shares_of_the_highest_filled_state_percent": {"O 2p": 98, "the rest": 2}, "shares_of_the_lowest_empty_state_percent": {"Mn 3d": 46, "O 2p": 30, "Sn 5s": 9, "Sn 5p": 5, "Ba 5d": 1, "the rest": 11}, "other_spins_edge_below_the_valence_band_top_eV": 0.08, "other_spins_edge_above_the_conduction_band_bottom_eV": 1.11, "top_and_bottom_have_opposite_spins": true}, "ground_state": {"method": "r²SCAN+U", "program": "our DFT code", "energy_above_hull_meV_per_atom": 41, "magnetic_order": "ferromagnetic", "kind_of_order_is_decided_in_this_method": false}, "notes_on_the_results": {"notes": ["The highest energy at which Ba 5p holds most of the states is −9.86 eV, and the next band begins 1.25 eV above that.", "The remaining notes are on the crystal's structure and ground state.", "The magnetic order is undecided, since the lowest states are too close to rank with confidence. The spins lie 7.1 Å or more apart and hardly couple, so they would be paramagnetic at all but the lowest temperatures.", "The gap depends on the order: in r²SCAN+U and on the same k-points, another state, with opposed spins and no net moment, has a gap that is 0.14 eV wider."]}, "run_times": {"this_property": ["Our DFT code, r²SCAN+U single point with density of states, 2 runs (20 atoms, 5×5×5 k-mesh, 10×10×10 k-mesh for the density of states, spin-polarised): 31 to 38 s each on 16 vCPUs (AMD EPYC).", "Of these, the runs added for the analysis of the shells (methods run: r²SCAN+U) used 10 vCPU-minutes.", "Of these, the runs added for the analysis of the band edges (methods run: r²SCAN+U) used 8.3 vCPU-minutes.", "A calculation may also rest on runs that weren't added for it."]}}